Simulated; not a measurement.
{"formula": "VTeI", "space_group": "P2_1/m", "property": "electric field gradients and quadrupole couplings", "method": {"name": "r²SCAN+rVV10", "program": "dft", "known_error": "In our tests on 74 crystals, none a known magnet or with a U, 83 quadrupole couplings lay typically 10% from the measured ones, but small ones can be far off, and in four salts with nearly degenerate d orbitals Fe's Mössbauer splittings were mostly 1.6 to 3 times too large."}, "notes": ["The gradients are for atoms at rest. Vzz is the tensor's principal value of largest size. A coupling is the size of eQVzz/h, for the isotope's tabulated quadrupole moment Q (Stone, IAEA, INDC(NDS)-0833, 2021).", "Spin–orbit coupling is left out, which can move the gradients at and beside Te and I. In our tests it moved some heavy elements' by next to nothing, and Bi's in Bi₂Se₃ by over half.", "The gradients are those of the magnetic state, whose order, uneven filling of the orbitals or slight distortion can give a site a gradient or an asymmetry that the structure's symmetry forbids. Where it makes a site's atoms differ, the largest is given. An NQR line leaves out the hyperfine field of that order, which would split it.", "The remaining notes are on the crystal's structure and ground state.", "Without a U, the gap in r²SCAN+rVV10 of a compound with moments on an open d shell can be several times too narrow.", "r²SCAN+rVV10 can choose the wrong magnetic order, or give one to a crystal that really has none."], "caution": "Some of these results are doubtful; see the notes after them.", "values": {"sites": {"V": {"Vzz_1e21_V_per_m2": 3.01, "asymmetry": 0.52, "isotope": "51V", "quadrupole_coupling_size_MHz": 3.79, "highest_NQR_line_MHz": 0.789}, "Te": {"Vzz_1e21_V_per_m2": -11.6, "asymmetry": 0.01}, "I": {"Vzz_1e21_V_per_m2": -11.3, "asymmetry": 0.95, "Vzz_axis": "at 61° to its shortest bond (to V)", "isotope": "127I", "quadrupole_coupling_size_MHz": 188, "highest_NQR_line_MHz": 50.2}}}, "structure": {"cell": {"a": 6.608, "b": 3.934, "c": 6.716, "beta": 90.68}, "sites": [["V", "2e", 0.2057, 0.25, 0.4987], ["Te", "2e", 0.9129, 0.25, 0.7593], ["I", "2e", 0.5816, 0.25, 0.2745]], "relaxed_in": "r²SCAN+rVV10", "starting_structure": "a calculated one from the Alexandria database"}, "ground_state": {"method": "r²SCAN+rVV10", "program": "dft", "energy_above_hull_meV_per_atom": 58, "magnetic_order": "ferromagnetic"}, "notes_on_the_results": {"notes": ["By Löwdin's projections, I's p orbital along the axis of Vzz holds 1.81 electrons, and the two across it 1.73 each on average. These counts move charge from anions to cations, so they compare only between sites with like neighbours, and to about 0.03 electron. In our tests an imbalance of under 0.2 electron followed the gradient poorly.", "Where the asymmetry is near 1, Vzz's sign and axis say little."]}, "run_times": {"this_property": ["r²SCAN+rVV10 single point with electric field gradients (6 atoms, 224 k-points, spin-polarised): 13 s on 16 vCPUs (AMD EPYC).", "r²SCAN+rVV10 single point (6 atoms, 224 k-points, spin-polarised): 16 s on 16 vCPUs (AMD EPYC).", "Together these used 7.7 vCPU-minutes."]}}